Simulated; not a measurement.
{"material": "amorphous Si₀.₇Lu₀.₃O₁.₈₅ on 4H-SiC", "family": "amorphous insulators on GaN and silicon carbide", "design": {"channel": "4H-SiC", "host": "Si", "guest": "Lu", "share": 0.3, "nitrogen": 0}, "what": "one periodic stack of amorphous Si₀.₇Lu₀.₃O₁.₈₅ and 4H-SiC(0001), with two interfaces", "formula": "Lu10C120H24O75Si144", "method": "Quenched from the melt with the learned potential PET-MAD, and partly relaxed in r²SCAN with the channel's inner planes held. The barriers use this stack's line-up, HSE06 edges for the channel, and dielectric-dependent PBE0 edges for the vibrating glass. The channel is two mirrored halves, whose backs are capped with hydrogen and face each other across a gap.", "check_against_measurements": {"summary": "Barriers for holes were compared with 18 photoemission values from three groups, mostly of simple oxides on GaN. A change of insulator within one group's values was 0.63 eV off, against 1.03 eV for predicting no change, but among the metal oxides alone it was hardly better than predicting no change. Barriers for electrons failed the same check (1.6 eV off, no better than no change), and oxynitrides, the interface's own dipole and the other properties are unchecked.", "properties": {"barrier for holes": {"bar": "missed, with an error in a change of 0.63 eV, where 0.5 was allowed and predicting no change gives 1.03", "least_change_taken_as_resolved": "0.65 eV"}}, "failed": {"barrier for electrons": "an error in a change of 1.63 eV, against a bar of 0.50 and 1.60 for predicting no change"}}, "known_limit": "Against 12 measured cases on GaN and SiC, ten of this method's conduction edges were within about 0.8 eV, as often high as low. MgO's was about 3 eV too low, and that of an oxide of Al and Ti 1.5 eV too high. So a change in the barrier for electrons between insulators was no better than predicting none.", "caveats": ["By our own rule, a cell is partly crystallised if its cations' strongest Bragg peak is over half a perfect crystal's. Glassy ones have 0.15 to 0.4 of it, and some lie between.", "The hybrid's gaps of these glasses can miss those of real films by about 2 eV either way. Silica's is 9.9 eV against a measured 8.9 (Afanas'ev and Stesmans, 2000), and MgO's barriers on GaN are 2.3 eV for holes and 0.1 for electrons, against a measured 1.2 and 2.8 (Supardan and colleagues, 2019)."], "against_photoemission": "This very pair wasn't compared. In the check's SiO₂ on 4H-SiC, the insulator's conduction edge over the channel's valence edge is 0.13 eV above one group's measured value, and the barrier for holes is 0.88 eV above one group's measured value. This design may miss by another amount.", "quench_ps": 13.8, "partly_crystallised": false, "strongest_bragg_peak_of_the_cations": 0.244, "barriers_ev": {"electrons": 1.574, "holes": 3.224}, "r2scan_gap_at_one_k_point_ev": 1.685, "largest_force_left_ev_angstrom": 0.1, "structure_from_learned_potential": {"lattice_angstrom": [[9.228, 5.328, 0.0], [-9.228, 5.328, 0.0], [0.0, 0.0, 44.178]], "sites_fractional": [["Si", 0.9967, 0.4988, 0.6208], ["Si", 0.1653, 0.8298, 0.6198], ["Si", 0.0021, 0.0016, 0.6193], ["Si", 0.1613, 0.3342, 0.6226], ["Si", 0.3286, 0.6655, 0.6173], ["Si", 0.3395, 0.1716, 0.622], ["Si", 0.4959, 0.5001, 0.6181], ["Si", 0.6565, 0.8263, 0.6215], ["Si", 0.5015, 1.0, 0.6211], ["Si", 0.6661, 0.3415, 0.6205], ["Si", 0.8346, 0.6741, 0.6215], ["Si", 0.8312, 0.1684, 0.6222], ["C", 0.1634, 0.6652, 0.605], ["C", 0.3334, 0.0007, 0.6077], ["C", 0.1694, 0.1702, 0.6077], ["C", 0.328, 0.4978, 0.6051], ["C", 0.4977, 0.8338, 0.6054], ["C", 0.4987, 0.3353, 0.6052], ["C", 0.666, 0.6672, 0.6061], ["C", 0.8285, 0.9965, 0.608], ["C", 0.6651, 0.1703, 0.6073], ["C", 0.8333, 0.5058, 0.607], ["C", 0.0013, 0.8349, 0.6058], ["C", 0.997, 0.3323, 0.6062], ["Si", 0.1658, 0.6661, 0.5628], ["Si", 0.3334, 0.0003, 0.5639], ["Si", 0.1676, 0.1679, 0.5641], ["Si", 0.3315, 0.4988, 0.5629], ["Si", 0.5002, 0.8339, 0.563], ["Si", 0.4996, 0.3334, 0.563], ["Si", 0.6671, 0.6671, 0.5633], ["Si", 0.8319, 0.9991, 0.5642], ["Si", 0.6666, 0.1676, 0.564], ["Si", 0.8332, 0.5011, 0.5638], ["Si", 0.0, 0.8332, 0.5632], ["Si", 0.9996, 0.333, 0.5638], ["C", 0.1667, 0.5, 0.5492], ["C", 0.3333, 0.8333, 0.5492], ["C", 0.1667, 1.0, 0.5492], ["C", 0.3333, 0.3333, 0.5492], ["C", 0.5, 0.6667, 0.5492], ["C", 0.5, 0.1667, 0.5492], ["C", 0.6667, 0.5, 0.5492], ["C", 0.8333, 0.8333, 0.5492], ["C", 0.6667, 1.0, 0.5492], ["C", 0.8333, 0.3333, 0.5492], ["C", 0.0, 0.6667, 0.5492], ["C", 0.0, 0.1667, 0.5492], ["Si", 0.1667, 0.5, 0.5063], ["Si", 0.3333, 0.8333, 0.5063], ["Si", 0.1667, 1.0, 0.5063], ["Si", 0.3333, 0.3333, 0.5063], ["Si", 0.5, 0.6667, 0.5063], ["Si", 0.5, 0.1667, 0.5063], ["Si", 0.6667, 0.5, 0.5063], ["Si", 0.8333, 0.8333, 0.5063], ["Si", 0.6667, 1.0, 0.5063], ["Si", 0.8333, 0.3333, 0.5063], ["Si", 0.0, 0.6667, 0.5063], ["Si", 0.0, 0.1667, 0.5063], ["C", 0.1667, 0.6667, 0.492], ["C", 0.3333, 0.0, 0.492], ["C", 0.1667, 0.1667, 0.492], ["C", 0.3333, 0.5, 0.492], ["C", 0.5, 0.8333, 0.492], ["C", 0.5, 0.3333, 0.492], ["C", 0.6667, 0.6667, 0.492], ["C", 0.8333, 0.0, 0.492], ["C", 0.6667, 0.1667, 0.492], ["C", 0.8333, 0.5, 0.492], ["C", 0.0, 0.8333, 0.492], ["C", 0.0, 0.3333, 0.492], ["Si", 0.1667, 0.6667, 0.4493], ["Si", 0.3333, 0.0, 0.4493], ["Si", 0.1667, 0.1667, 0.4493], ["Si", 0.3333, 0.5, 0.4493], ["Si", 0.5, 0.8333, 0.4493], ["Si", 0.5, 0.3333, 0.4493], ["Si", 0.6667, 0.6667, 0.4493], ["Si", 0.8333, 0.0, 0.4493], ["Si", 0.6667, 0.1667, 0.4493], ["Si", 0.8333, 0.5, 0.4493], ["Si", 0.0, 0.8333, 0.4493], ["Si", 0.0, 0.3333, 0.4493], ["C", 1.0, 0.5, 0.4352], ["C", 0.1667, 0.8333, 0.4352], ["C", 0.0, 0.0, 0.4352], ["C", 0.1667, 0.3333, 0.4352], ["C", 0.3333, 0.6667, 0.4352], ["C", 0.3333, 0.1667, 0.4352], ["C", 0.5, 0.5, 0.4352], ["C", 0.6667, 0.8333, 0.4352], ["C", 0.5, 1.0, 0.4352], ["C", 0.6667, 0.3333, 0.4352], ["C", 0.8333, 0.6667, 0.4352], ["C", 0.8333, 0.1667, 0.4352], ["Si", 1.0, 0.5, 0.3923], ["Si", 0.1667, 0.8333, 0.3923], ["Si", 0.0, 0.0, 0.3923], ["Si", 0.1667, 0.3333, 0.3923], ["Si", 0.3333, 0.6667, 0.3923], ["Si", 0.3333, 0.1667, 0.3923], ["Si", 0.5, 0.5, 0.3923], ["Si", 0.6667, 0.8333, 0.3923], ["Si", 0.5, 1.0, 0.3923], ["Si", 0.6667, 0.3333, 0.3923], ["Si", 0.8333, 0.6667, 0.3923], ["Si", 0.8333, 0.1667, 0.3923], ["C", 0.1667, 0.6667, 0.3781], ["C", 0.3333, 0.0, 0.3781], ["C", 0.1667, 0.1667, 0.3781], ["C", 0.3333, 0.5, 0.3781], ["C", 0.5, 0.8333, 0.3781], ["C", 0.5, 0.3333, 0.3781], ["C", 0.6667, 0.6667, 0.3781], ["C", 0.8333, 0.0, 0.3781], ["C", 0.6667, 0.1667, 0.3781], ["C", 0.8333, 0.5, 0.3781], ["C", 0.0, 0.8333, 0.3781], ["C", 0.0, 0.3333, 0.3781], ["H", 0.1667, 0.6667, 0.3538], ["H", 0.3333, 0.0, 0.3538], ["H", 0.1667, 0.1667, 0.3538], ["H", 0.3333, 0.5, 0.3538], ["H", 0.5, 0.8333, 0.3538], ["H", 0.5, 0.3333, 0.3538], ["H", 0.6667, 0.6667, 0.3538], ["H", 0.8333, 0.0, 0.3538], ["H", 0.6667, 0.1667, 0.3538], ["H", 0.8333, 0.5, 0.3538], ["H", 0.0, 0.8333, 0.3538], ["H", 0.0, 0.3333, 0.3538], ["Si", 0.9992, 0.4997, 0.9999], ["Si", 0.163, 0.8315, 0.0], ["Si", 0.0058, 0.0021, 0.9974], ["Si", 0.1709, 0.3398, 1.0], ["Si", 0.3281, 0.6682, 0.0012], ["Si", 0.3349, 0.1692, 0.0081], ["Si", 0.5001, 0.508, 0.9991], ["Si", 0.6666, 0.8404, 0.9991], ["Si", 0.4996, 0.0022, 0.9983], ["Si", 0.6708, 0.3407, 0.0016], ["Si", 0.8328, 0.6729, 0.0004], ["Si", 0.8397, 0.1727, 0.9994], ["C", 0.1624, 0.6668, 0.0151], ["C", 0.333, 0.0009, 0.0144], ["C", 0.167, 0.169, 0.0138], ["C", 0.3347, 0.5043, 0.0151], ["C", 0.4989, 0.8365, 0.0139], ["C", 0.5011, 0.3385, 0.0141], ["C", 0.6663, 0.6721, 0.014], ["C", 0.8387, 0.0043, 0.0125], ["C", 0.6685, 0.1694, 0.013], ["C", 0.8362, 0.5063, 0.0147], ["C", 0.0006, 0.8377, 0.0141], ["C", 0.0026, 0.3363, 0.0148], ["Si", 0.1652, 0.666, 0.0572], ["Si", 0.3333, 0.9993, 0.0577], ["Si", 0.1655, 0.1665, 0.0575], ["Si", 0.3337, 0.5013, 0.0571], ["Si", 0.5002, 0.8338, 0.0566], ["Si", 0.5006, 0.3349, 0.0578], ["Si", 0.6663, 0.6681, 0.0567], ["Si", 0.8345, 0.0004, 0.0562], ["Si", 0.6674, 0.1667, 0.0564], ["Si", 0.8347, 0.5016, 0.0572], ["Si", 0.9996, 0.834, 0.0568], ["Si", 0.0005, 0.3342, 0.057], ["C", 0.1667, 0.5, 0.0711], ["C", 0.3333, 0.8333, 0.0711], ["C", 0.1667, 1.0, 0.0711], ["C", 0.3333, 0.3333, 0.0711], ["C", 0.5, 0.6667, 0.0711], ["C", 0.5, 0.1667, 0.0711], ["C", 0.6667, 0.5, 0.0711], ["C", 0.8333, 0.8333, 0.0711], ["C", 0.6667, 1.0, 0.0711], ["C", 0.8333, 0.3333, 0.0711], ["C", 0.0, 0.6667, 0.0711], ["C", 0.0, 0.1667, 0.0711], ["Si", 0.1667, 0.5, 0.114], ["Si", 0.3333, 0.8333, 0.114], ["Si", 0.1667, 1.0, 0.114], ["Si", 0.3333, 0.3333, 0.114], ["Si", 0.5, 0.6667, 0.114], ["Si", 0.5, 0.1667, 0.114], ["Si", 0.6667, 0.5, 0.114], ["Si", 0.8333, 0.8333, 0.114], ["Si", 0.6667, 1.0, 0.114], ["Si", 0.8333, 0.3333, 0.114], ["Si", 0.0, 0.6667, 0.114], ["Si", 0.0, 0.1667, 0.114], ["C", 0.1667, 0.6667, 0.1283], ["C", 0.3333, 0.0, 0.1283], ["C", 0.1667, 0.1667, 0.1283], ["C", 0.3333, 0.5, 0.1283], ["C", 0.5, 0.8333, 0.1283], ["C", 0.5, 0.3333, 0.1283], ["C", 0.6667, 0.6667, 0.1283], ["C", 0.8333, 0.0, 0.1283], ["C", 0.6667, 0.1667, 0.1283], ["C", 0.8333, 0.5, 0.1283], ["C", 0.0, 0.8333, 0.1283], ["C", 0.0, 0.3333, 0.1283], ["Si", 0.1667, 0.6667, 0.171], ["Si", 0.3333, 0.0, 0.171], ["Si", 0.1667, 0.1667, 0.171], ["Si", 0.3333, 0.5, 0.171], ["Si", 0.5, 0.8333, 0.171], ["Si", 0.5, 0.3333, 0.171], ["Si", 0.6667, 0.6667, 0.171], ["Si", 0.8333, 0.0, 0.171], ["Si", 0.6667, 0.1667, 0.171], ["Si", 0.8333, 0.5, 0.171], ["Si", 0.0, 0.8333, 0.171], ["Si", 0.0, 0.3333, 0.171], ["C", 1.0, 0.5, 0.1851], ["C", 0.1667, 0.8333, 0.1851], ["C", 0.0, 0.0, 0.1851], ["C", 0.1667, 0.3333, 0.1851], ["C", 0.3333, 0.6667, 0.1851], ["C", 0.3333, 0.1667, 0.1851], ["C", 0.5, 0.5, 0.1851], ["C", 0.6667, 0.8333, 0.1851], ["C", 0.5, 1.0, 0.1851], ["C", 0.6667, 0.3333, 0.1851], ["C", 0.8333, 0.6667, 0.1851], ["C", 0.8333, 0.1667, 0.1851], ["Si", 1.0, 0.5, 0.228], ["Si", 0.1667, 0.8333, 0.228], ["Si", 0.0, 0.0, 0.228], ["Si", 0.1667, 0.3333, 0.228], ["Si", 0.3333, 0.6667, 0.228], ["Si", 0.3333, 0.1667, 0.228], ["Si", 0.5, 0.5, 0.228], ["Si", 0.6667, 0.8333, 0.228], ["Si", 0.5, 1.0, 0.228], ["Si", 0.6667, 0.3333, 0.228], ["Si", 0.8333, 0.6667, 0.228], ["Si", 0.8333, 0.1667, 0.228], ["C", 0.1667, 0.6667, 0.2422], ["C", 0.3333, 0.0, 0.2422], ["C", 0.1667, 0.1667, 0.2422], ["C", 0.3333, 0.5, 0.2422], ["C", 0.5, 0.8333, 0.2422], ["C", 0.5, 0.3333, 0.2422], ["C", 0.6667, 0.6667, 0.2422], ["C", 0.8333, 0.0, 0.2422], ["C", 0.6667, 0.1667, 0.2422], ["C", 0.8333, 0.5, 0.2422], ["C", 0.0, 0.8333, 0.2422], ["C", 0.0, 0.3333, 0.2422], ["H", 0.1667, 0.6667, 0.2665], ["H", 0.3333, 0.0, 0.2665], ["H", 0.1667, 0.1667, 0.2665], ["H", 0.3333, 0.5, 0.2665], ["H", 0.5, 0.8333, 0.2665], ["H", 0.5, 0.3333, 0.2665], ["H", 0.6667, 0.6667, 0.2665], ["H", 0.8333, 0.0, 0.2665], ["H", 0.6667, 0.1667, 0.2665], ["H", 0.8333, 0.5, 0.2665], ["H", 0.0, 0.8333, 0.2665], ["H", 0.0, 0.3333, 0.2665], ["O", 0.3298, 0.2309, 0.7652], ["O", 0.3148, 0.8238, 0.8031], ["Lu", 0.1461, 0.5113, 0.6878], ["Si", 0.5874, 0.6908, 0.7804], ["O", 0.4905, 0.5134, 0.7707], ["Si", 0.9471, 0.518, 0.837], ["O", 0.4982, 0.5145, 0.9628], ["O", 0.724, 0.7639, 0.9154], ["O", 0.1348, 0.6795, 0.7133], ["O", 0.3844, 0.2163, 0.873], ["O", 0.8257, 0.1056, 0.7353], ["Si", 0.4679, 0.6399, 0.6706], ["O", 0.4961, 0.3797, 0.7054], ["O", 0.6562, 0.3659, 0.6568], ["O", 0.9705, 0.2366, 0.784], ["O", 0.8583, 0.1903, 0.9624], ["O", 0.8326, 0.1663, 0.6583], ["O", 0.3748, 0.1893, 0.6587], ["O", 0.9321, 0.6392, 0.8545], ["Si", 0.8805, 0.7557, 0.7821], ["O", 0.6346, 0.0347, 0.7778], ["O", 0.5148, 0.2841, 0.9215], ["O", 0.2343, 0.7729, 0.8803], ["O", 0.0014, 0.5041, 0.6569], ["O", 0.0682, 0.6098, 0.8119], ["Lu", 0.9627, 0.1429, 0.6906], ["O", 0.1523, 0.1778, 0.7161], ["Si", 0.4524, 0.3559, 0.7858], ["Si", 0.585, 0.9998, 0.8794], ["Si", 0.0394, 0.1146, 0.8656], ["O", 0.7557, 0.5378, 0.9153], ["O", 0.0401, 0.3559, 0.9155], ["O", 0.7266, 0.7063, 0.7985], ["Lu", 0.3343, 0.5148, 0.9374], ["O", 0.8457, 0.7101, 0.6587], ["O", 0.8129, 0.3874, 0.8158], ["O", 0.0298, 0.8363, 0.8003], ["Si", 0.0767, 0.9843, 0.9262], ["Si", 0.3195, 0.1764, 0.8394], ["O", 0.3028, 0.6587, 0.9648], ["O", 0.0435, 0.3547, 0.7246], ["O", 0.5972, 0.3379, 0.7824], ["Si", 0.327, 0.6758, 0.8039], ["O", 0.5647, 0.1852, 0.7002], ["Lu", 0.4267, 0.0321, 0.7817], ["Lu", 0.3191, 0.8409, 0.9337], ["O", 0.8286, 0.3465, 0.7568], ["O", 0.26, 0.5482, 0.8908], ["Si", 0.4049, 0.1442, 0.9029], ["O", 0.3323, 0.6563, 0.6549], ["Si", 0.1676, 0.8189, 0.6928], ["Si", 0.6377, 0.8448, 0.9265], ["Si", 0.6654, 0.9704, 0.746], ["O", 0.1577, 0.8069, 0.6564], ["Si", 0.9183, 0.3314, 0.9405], ["Si", 0.7749, 0.4204, 0.7813], ["Lu", 0.1381, 0.8193, 0.8383], ["O", 0.484, 0.5097, 0.655], ["Si", 0.5205, 0.2879, 0.6804], ["O", 0.0325, 0.0108, 0.9602], ["Lu", 0.3296, 0.3802, 0.7268], ["O", 0.6787, 0.3691, 0.966], ["O", 0.3922, 0.3292, 0.8204], ["O", 0.4941, 0.8347, 0.8653], ["O", 0.5104, 0.9869, 0.6578], ["O", 0.8299, 0.6885, 0.964], ["O", 0.632, 0.8061, 0.7531], ["O", 0.2821, 0.611, 0.8381], ["O", 0.4646, 0.0311, 0.8982], ["O", 0.0132, 0.9988, 0.6566], ["O", 0.9057, 0.8548, 0.7538], ["Lu", 0.8046, 0.15, 0.8188], ["O", 0.5565, 0.9503, 0.7185], ["O", 0.1506, 0.3357, 0.6597], ["O", 0.9836, 0.4752, 0.9627], ["O", 0.6549, 0.1144, 0.8532], ["O", 0.244, 0.9231, 0.7555], ["O", 0.1805, 0.3423, 0.964], ["O", 0.8332, 0.9134, 0.6984], ["O", 0.1436, 0.071, 0.8456], ["O", 0.4808, 0.9948, 0.9623], ["O", 0.861, 0.592, 0.7721], ["O", 0.6724, 0.8655, 0.9627], ["O", 0.497, 0.7227, 0.8045], ["Si", 0.9279, 0.2686, 0.7516], ["Si", 0.3298, 0.7017, 0.8696], ["O", 0.326, 0.9475, 0.7], ["O", 0.784, 0.3127, 0.9198], ["O", 0.391, 0.5852, 0.7032], ["O", 0.252, 0.5917, 0.7732], ["Si", 0.1005, 0.4058, 0.8813], ["Lu", 0.1181, 0.0202, 0.7473], ["Lu", 0.1287, 0.6971, 0.765], ["O", 0.1392, 0.2912, 0.8671], ["O", 0.6864, 0.9914, 0.9065], ["O", 0.0468, 0.8629, 0.7025], ["O", 0.893, 0.0646, 0.8481], ["O", 0.0321, 0.0638, 0.9006], ["Si", 0.6836, 0.3791, 0.93], ["O", 0.9868, 0.4179, 0.8591], ["O", 0.612, 0.7869, 0.6582], ["O", 0.9895, 0.8137, 0.9171], ["Si", 0.9192, 0.8562, 0.6796], ["Si", 0.4953, 0.0162, 0.6931], ["Si", 0.8238, 0.7007, 0.9277], ["O", 0.1635, 0.8269, 0.9641], ["O", 0.2532, 0.0438, 0.9217], ["O", 0.3524, 0.0626, 0.8232], ["O", 0.4654, 0.7465, 0.9212]]}, "structure_after_r2scan": {"lattice_angstrom": [[9.228, 5.328, 0.0], [-9.228, 5.328, 0.0], [0.0, 0.0, 44.178]], "sites_fractional": [["Si", 0.9972, 0.4973, 0.6204], ["Si", 0.1657, 0.828, 0.6192], ["Si", 0.0022, 0.9988, 0.6191], ["Si", 0.1615, 0.3316, 0.6219], ["Si", 0.3292, 0.6637, 0.6171], ["Si", 0.3399, 0.1695, 0.6217], ["Si", 0.4963, 0.4982, 0.6179], ["Si", 0.6568, 0.8244, 0.6212], ["Si", 0.5013, 0.9977, 0.6209], ["Si", 0.6664, 0.3388, 0.6203], ["Si", 0.8342, 0.6712, 0.6209], ["Si", 0.8317, 0.1663, 0.6221], ["C", 0.1641, 0.6636, 0.6048], ["C", 0.3336, 0.9989, 0.6075], ["C", 0.1695, 0.1677, 0.6076], ["C", 0.3285, 0.4962, 0.605], ["C", 0.4979, 0.8322, 0.6054], ["C", 0.4992, 0.3336, 0.6052], ["C", 0.666, 0.6653, 0.6059], ["C", 0.8293, 0.9949, 0.6079], ["C", 0.6654, 0.1681, 0.6074], ["C", 0.8333, 0.5034, 0.6068], ["C", 0.0014, 0.8328, 0.6055], ["C", 0.9971, 0.3307, 0.606], ["Si", 0.166, 0.6657, 0.5628], ["Si", 0.3335, 0.0, 0.5639], ["Si", 0.1678, 0.1675, 0.564], ["Si", 0.3315, 0.4984, 0.5629], ["Si", 0.5001, 0.8336, 0.563], ["Si", 0.4996, 0.3331, 0.563], ["Si", 0.6671, 0.6668, 0.5633], ["Si", 0.8319, 0.9986, 0.5642], ["Si", 0.6667, 0.1672, 0.5641], ["Si", 0.8332, 0.5007, 0.5637], ["Si", 0.0001, 0.8328, 0.5631], ["Si", 0.9995, 0.3327, 0.5638], ["C", 0.1667, 0.5, 0.5492], ["C", 0.3333, 0.8333, 0.5492], ["C", 0.1667, 1.0, 0.5492], ["C", 0.3333, 0.3333, 0.5492], ["C", 0.5, 0.6667, 0.5492], ["C", 0.5, 0.1667, 0.5492], ["C", 0.6667, 0.5, 0.5492], ["C", 0.8333, 0.8333, 0.5492], ["C", 0.6667, 1.0, 0.5492], ["C", 0.8333, 0.3333, 0.5492], ["C", 0.0, 0.6667, 0.5492], ["C", 0.0, 0.1667, 0.5492], ["Si", 0.1667, 0.5, 0.5063], ["Si", 0.3333, 0.8333, 0.5063], ["Si", 0.1667, 1.0, 0.5063], ["Si", 0.3333, 0.3333, 0.5063], ["Si", 0.5, 0.6667, 0.5063], ["Si", 0.5, 0.1667, 0.5063], ["Si", 0.6667, 0.5, 0.5063], ["Si", 0.8333, 0.8333, 0.5063], ["Si", 0.6667, 1.0, 0.5063], ["Si", 0.8333, 0.3333, 0.5063], ["Si", 0.0, 0.6667, 0.5063], ["Si", 0.0, 0.1667, 0.5063], ["C", 0.1667, 0.6667, 0.492], ["C", 0.3333, 0.0, 0.492], ["C", 0.1667, 0.1667, 0.492], ["C", 0.3333, 0.5, 0.492], ["C", 0.5, 0.8333, 0.492], ["C", 0.5, 0.3333, 0.492], ["C", 0.6667, 0.6667, 0.492], ["C", 0.8333, 0.0, 0.492], ["C", 0.6667, 0.1667, 0.492], ["C", 0.8333, 0.5, 0.492], ["C", 0.0, 0.8333, 0.492], ["C", 0.0, 0.3333, 0.492], ["Si", 0.1667, 0.6667, 0.4493], ["Si", 0.3333, 0.0, 0.4493], ["Si", 0.1667, 0.1667, 0.4493], ["Si", 0.3333, 0.5, 0.4493], ["Si", 0.5, 0.8333, 0.4493], ["Si", 0.5, 0.3333, 0.4493], ["Si", 0.6667, 0.6667, 0.4493], ["Si", 0.8333, 0.0, 0.4493], ["Si", 0.6667, 0.1667, 0.4493], ["Si", 0.8333, 0.5, 0.4493], ["Si", 0.0, 0.8333, 0.4493], ["Si", 0.0, 0.3333, 0.4493], ["C", 1.0, 0.5, 0.4352], ["C", 0.1667, 0.8333, 0.4352], ["C", 0.0, 0.0, 0.4352], ["C", 0.1667, 0.3333, 0.4352], ["C", 0.3333, 0.6667, 0.4352], ["C", 0.3333, 0.1667, 0.4352], ["C", 0.5, 0.5, 0.4352], ["C", 0.6667, 0.8333, 0.4352], ["C", 0.5, 1.0, 0.4352], ["C", 0.6667, 0.3333, 0.4352], ["C", 0.8333, 0.6667, 0.4352], ["C", 0.8333, 0.1667, 0.4352], ["Si", 1.0, 0.5, 0.3923], ["Si", 0.1667, 0.8333, 0.3923], ["Si", 0.0, 0.0, 0.3923], ["Si", 0.1667, 0.3333, 0.3923], ["Si", 0.3333, 0.6667, 0.3923], ["Si", 0.3333, 0.1667, 0.3923], ["Si", 0.5, 0.5, 0.3923], ["Si", 0.6667, 0.8333, 0.3923], ["Si", 0.5, 1.0, 0.3923], ["Si", 0.6667, 0.3333, 0.3923], ["Si", 0.8333, 0.6667, 0.3923], ["Si", 0.8333, 0.1667, 0.3923], ["C", 0.1667, 0.6667, 0.3781], ["C", 0.3333, 0.0, 0.3781], ["C", 0.1667, 0.1667, 0.3781], ["C", 0.3333, 0.5, 0.3781], ["C", 0.5, 0.8333, 0.3781], ["C", 0.5, 0.3333, 0.3781], ["C", 0.6667, 0.6667, 0.3781], ["C", 0.8333, 0.0, 0.3781], ["C", 0.6667, 0.1667, 0.3781], ["C", 0.8333, 0.5, 0.3781], ["C", 0.0, 0.8333, 0.3781], ["C", 0.0, 0.3333, 0.3781], ["H", 0.1667, 0.6667, 0.3538], ["H", 0.3333, 0.0, 0.3538], ["H", 0.1667, 0.1667, 0.3538], ["H", 0.3333, 0.5, 0.3538], ["H", 0.5, 0.8333, 0.3538], ["H", 0.5, 0.3333, 0.3538], ["H", 0.6667, 0.6667, 0.3538], ["H", 0.8333, 0.0, 0.3538], ["H", 0.6667, 0.1667, 0.3538], ["H", 0.8333, 0.5, 0.3538], ["H", 0.0, 0.8333, 0.3538], ["H", 0.0, 0.3333, 0.3538], ["Si", 0.9987, 0.496, 0.9997], ["Si", 0.1632, 0.8286, 0.9997], ["Si", 0.0061, 0.9981, 0.9972], ["Si", 0.1701, 0.3359, 0.0], ["Si", 0.3281, 0.665, 0.0011], ["Si", 0.3348, 0.1666, 0.0077], ["Si", 0.5004, 0.5043, 0.9992], ["Si", 0.6668, 0.8368, 0.9989], ["Si", 0.4994, 0.9991, 0.9981], ["Si", 0.6704, 0.3368, 0.0016], ["Si", 0.8323, 0.6684, 0.0003], ["Si", 0.8392, 0.1692, 0.9993], ["C", 0.1625, 0.6639, 0.0148], ["C", 0.333, 0.9986, 0.0141], ["C", 0.1666, 0.1657, 0.0138], ["C", 0.3346, 0.5014, 0.0149], ["C", 0.4993, 0.8337, 0.0137], ["C", 0.5013, 0.3356, 0.0142], ["C", 0.6666, 0.6694, 0.0139], ["C", 0.8386, 0.0012, 0.0122], ["C", 0.6684, 0.1664, 0.0129], ["C", 0.8358, 0.503, 0.0146], ["C", 0.0002, 0.8338, 0.0139], ["C", 0.0022, 0.3332, 0.0147], ["Si", 0.1649, 0.6653, 0.057], ["Si", 0.3332, 0.999, 0.0575], ["Si", 0.1655, 0.166, 0.0575], ["Si", 0.3337, 0.5009, 0.057], ["Si", 0.5002, 0.8333, 0.0565], ["Si", 0.5004, 0.3343, 0.0578], ["Si", 0.6661, 0.6676, 0.0566], ["Si", 0.8346, 0.9999, 0.056], ["Si", 0.6673, 0.166, 0.0563], ["Si", 0.8349, 0.5011, 0.057], ["Si", 0.9995, 0.8333, 0.0566], ["Si", 0.0006, 0.3339, 0.0569], ["C", 0.1667, 0.5, 0.0711], ["C", 0.3333, 0.8333, 0.0711], ["C", 0.1667, 1.0, 0.0711], ["C", 0.3333, 0.3333, 0.0711], ["C", 0.5, 0.6667, 0.0711], ["C", 0.5, 0.1667, 0.0711], ["C", 0.6667, 0.5, 0.0711], ["C", 0.8333, 0.8333, 0.0711], ["C", 0.6667, 1.0, 0.0711], ["C", 0.8333, 0.3333, 0.0711], ["C", 0.0, 0.6667, 0.0711], ["C", 0.0, 0.1667, 0.0711], ["Si", 0.1667, 0.5, 0.114], ["Si", 0.3333, 0.8333, 0.114], ["Si", 0.1667, 1.0, 0.114], ["Si", 0.3333, 0.3333, 0.114], ["Si", 0.5, 0.6667, 0.114], ["Si", 0.5, 0.1667, 0.114], ["Si", 0.6667, 0.5, 0.114], ["Si", 0.8333, 0.8333, 0.114], ["Si", 0.6667, 1.0, 0.114], ["Si", 0.8333, 0.3333, 0.114], ["Si", 0.0, 0.6667, 0.114], ["Si", 0.0, 0.1667, 0.114], ["C", 0.1667, 0.6667, 0.1283], ["C", 0.3333, 0.0, 0.1283], ["C", 0.1667, 0.1667, 0.1283], ["C", 0.3333, 0.5, 0.1283], ["C", 0.5, 0.8333, 0.1283], ["C", 0.5, 0.3333, 0.1283], ["C", 0.6667, 0.6667, 0.1283], ["C", 0.8333, 0.0, 0.1283], ["C", 0.6667, 0.1667, 0.1283], ["C", 0.8333, 0.5, 0.1283], ["C", 0.0, 0.8333, 0.1283], ["C", 0.0, 0.3333, 0.1283], ["Si", 0.1667, 0.6667, 0.171], ["Si", 0.3333, 0.0, 0.171], ["Si", 0.1667, 0.1667, 0.171], ["Si", 0.3333, 0.5, 0.171], ["Si", 0.5, 0.8333, 0.171], ["Si", 0.5, 0.3333, 0.171], ["Si", 0.6667, 0.6667, 0.171], ["Si", 0.8333, 0.0, 0.171], ["Si", 0.6667, 0.1667, 0.171], ["Si", 0.8333, 0.5, 0.171], ["Si", 0.0, 0.8333, 0.171], ["Si", 0.0, 0.3333, 0.171], ["C", 1.0, 0.5, 0.1851], ["C", 0.1667, 0.8333, 0.1851], ["C", 0.0, 0.0, 0.1851], ["C", 0.1667, 0.3333, 0.1851], ["C", 0.3333, 0.6667, 0.1851], ["C", 0.3333, 0.1667, 0.1851], ["C", 0.5, 0.5, 0.1851], ["C", 0.6667, 0.8333, 0.1851], ["C", 0.5, 1.0, 0.1851], ["C", 0.6667, 0.3333, 0.1851], ["C", 0.8333, 0.6667, 0.1851], ["C", 0.8333, 0.1667, 0.1851], ["Si", 1.0, 0.5, 0.228], ["Si", 0.1667, 0.8333, 0.228], ["Si", 0.0, 0.0, 0.228], ["Si", 0.1667, 0.3333, 0.228], ["Si", 0.3333, 0.6667, 0.228], ["Si", 0.3333, 0.1667, 0.228], ["Si", 0.5, 0.5, 0.228], ["Si", 0.6667, 0.8333, 0.228], ["Si", 0.5, 1.0, 0.228], ["Si", 0.6667, 0.3333, 0.228], ["Si", 0.8333, 0.6667, 0.228], ["Si", 0.8333, 0.1667, 0.228], ["C", 0.1667, 0.6667, 0.2422], ["C", 0.3333, 0.0, 0.2422], ["C", 0.1667, 0.1667, 0.2422], ["C", 0.3333, 0.5, 0.2422], ["C", 0.5, 0.8333, 0.2422], ["C", 0.5, 0.3333, 0.2422], ["C", 0.6667, 0.6667, 0.2422], ["C", 0.8333, 0.0, 0.2422], ["C", 0.6667, 0.1667, 0.2422], ["C", 0.8333, 0.5, 0.2422], ["C", 0.0, 0.8333, 0.2422], ["C", 0.0, 0.3333, 0.2422], ["H", 0.1667, 0.6667, 0.2665], ["H", 0.3333, 0.0, 0.2665], ["H", 0.1667, 0.1667, 0.2665], ["H", 0.3333, 0.5, 0.2665], ["H", 0.5, 0.8333, 0.2665], ["H", 0.5, 0.3333, 0.2665], ["H", 0.6667, 0.6667, 0.2665], ["H", 0.8333, 0.0, 0.2665], ["H", 0.6667, 0.1667, 0.2665], ["H", 0.8333, 0.5, 0.2665], ["H", 0.0, 0.8333, 0.2665], ["H", 0.0, 0.3333, 0.2665], ["O", 0.3363, 0.2223, 0.764], ["O", 0.324, 0.8137, 0.8041], ["Lu", 0.145, 0.5028, 0.6867], ["Si", 0.5952, 0.6819, 0.7794], ["O", 0.4943, 0.5041, 0.7707], ["Si", 0.9559, 0.5025, 0.8358], ["O", 0.4979, 0.5069, 0.9628], ["O", 0.7262, 0.7559, 0.915], ["O", 0.1388, 0.6741, 0.7125], ["O", 0.3935, 0.2074, 0.8723], ["O", 0.8253, 0.0954, 0.7339], ["Si", 0.4691, 0.6373, 0.6705], ["O", 0.4989, 0.3755, 0.7053], ["O", 0.6575, 0.3616, 0.6567], ["O", 0.9727, 0.2317, 0.7827], ["O", 0.8587, 0.1848, 0.9623], ["O", 0.8339, 0.1622, 0.6582], ["O", 0.3765, 0.1861, 0.6585], ["O", 0.9425, 0.6236, 0.8537], ["Si", 0.8899, 0.7461, 0.7811], ["O", 0.6406, 0.02, 0.7771], ["O", 0.5118, 0.2648, 0.9223], ["O", 0.2402, 0.7563, 0.8799], ["O", 0.0017, 0.5014, 0.6566], ["O", 0.0777, 0.5927, 0.8108], ["Lu", 0.9662, 0.1376, 0.6896], ["O", 0.158, 0.1755, 0.7153], ["Si", 0.4538, 0.3454, 0.7857], ["Si", 0.5881, 0.9868, 0.8786], ["Si", 0.0405, 0.0958, 0.8656], ["O", 0.7455, 0.524, 0.915], ["O", 0.0401, 0.3468, 0.9151], ["O", 0.7351, 0.697, 0.7969], ["Lu", 0.334, 0.5068, 0.9376], ["O", 0.8449, 0.7047, 0.6581], ["O", 0.8193, 0.3752, 0.8147], ["O", 0.0381, 0.8175, 0.7996], ["Si", 0.0752, 0.9671, 0.9263], ["Si", 0.3225, 0.164, 0.8392], ["O", 0.3039, 0.6536, 0.9646], ["O", 0.0388, 0.3462, 0.7234], ["O", 0.6011, 0.3323, 0.7836], ["Si", 0.3391, 0.6676, 0.8037], ["O", 0.5648, 0.1789, 0.7], ["Lu", 0.435, 0.0208, 0.782], ["Lu", 0.3209, 0.8318, 0.9338], ["O", 0.8191, 0.3286, 0.7556], ["O", 0.2652, 0.5312, 0.8898], ["Si", 0.4061, 0.1296, 0.9021], ["O", 0.3324, 0.6526, 0.6549], ["Si", 0.1686, 0.8119, 0.6918], ["Si", 0.6397, 0.8359, 0.9263], ["Si", 0.6672, 0.9574, 0.7446], ["O", 0.1584, 0.8025, 0.6557], ["Si", 0.9199, 0.3254, 0.9404], ["Si", 0.7776, 0.4099, 0.7807], ["Lu", 0.1467, 0.8056, 0.8378], ["O", 0.4838, 0.507, 0.6548], ["Si", 0.522, 0.2829, 0.6802], ["O", 0.035, 0.0022, 0.9599], ["Lu", 0.3334, 0.3774, 0.7267], ["O", 0.6792, 0.3613, 0.9659], ["O", 0.3868, 0.315, 0.8198], ["O", 0.5001, 0.8214, 0.8647], ["O", 0.5095, 0.982, 0.6577], ["O", 0.8274, 0.6776, 0.9639], ["O", 0.6363, 0.7932, 0.7513], ["O", 0.2937, 0.5971, 0.8374], ["O", 0.4661, 0.0175, 0.8969], ["O", 0.0129, 0.9927, 0.6565], ["O", 0.9191, 0.8538, 0.7542], ["Lu", 0.8105, 0.1375, 0.8178], ["O", 0.5534, 0.9404, 0.7183], ["O", 0.1501, 0.3301, 0.6591], ["O", 0.9841, 0.4699, 0.9622], ["O", 0.6588, 0.1006, 0.8522], ["O", 0.255, 0.9133, 0.7556], ["O", 0.1792, 0.3361, 0.964], ["O", 0.8346, 0.9068, 0.6984], ["O", 0.1483, 0.0536, 0.8466], ["O", 0.4809, 0.9892, 0.962], ["O", 0.8673, 0.5809, 0.7709], ["O", 0.6732, 0.8585, 0.9624], ["O", 0.5104, 0.7186, 0.804], ["Si", 0.9244, 0.2578, 0.7503], ["Si", 0.3369, 0.6865, 0.8692], ["O", 0.3248, 0.9446, 0.6994], ["O", 0.7855, 0.3058, 0.9194], ["O", 0.392, 0.5808, 0.703], ["O", 0.2681, 0.5885, 0.7721], ["Si", 0.104, 0.3895, 0.881], ["Lu", 0.1314, 0.0128, 0.7444], ["Lu", 0.1379, 0.6875, 0.7644], ["O", 0.1418, 0.272, 0.8681], ["O", 0.6894, 0.9818, 0.906], ["O", 0.047, 0.8546, 0.7018], ["O", 0.8991, 0.0488, 0.8464], ["O", 0.0261, 0.0424, 0.9005], ["Si", 0.6807, 0.3664, 0.93], ["O", 0.9943, 0.4, 0.8575], ["O", 0.6124, 0.784, 0.658], ["O", 0.9876, 0.7961, 0.9173], ["Si", 0.9184, 0.8489, 0.6792], ["Si", 0.4945, 0.0101, 0.6929], ["Si", 0.8206, 0.6871, 0.9277], ["O", 0.1661, 0.8243, 0.9637], ["O", 0.2509, 0.027, 0.9195], ["O", 0.3564, 0.0522, 0.8227], ["O", 0.4675, 0.7371, 0.9206]]}, "definitions": "The barrier for holes is the channel's valence edge less the insulator's, and that for electrons is the insulator's conduction edge less the channel's. By our own rule, the glass's valence edge passes over one filled level for every 20 anions, which in oxides usually puts it 0.2 to 0.7 eV under the highest, and with nitrogen can put it further. Its conduction edge passes over up to as many empty levels that are spread over fewer than ten atoms.", "run_times": ["r²SCAN and HSE06 on the channel's crystal (8 atoms): 8 s on 16 vCPUs (Intel Xeon).", "melt, quench and vibrations of the glass with PET-MAD, 6 runs (114 atoms): 1,814 to 2,369 s each on 4 vCPUs (AMD EPYC).", "r²SCAN relaxation of the glass in the DFT code, 6 runs (114 atoms): 344 to 899 s each on 16 vCPUs (Intel Xeon).", "levels of the glass in the DFT code, once with HSE06 and twice with dielectric-dependent PBE0, 6 runs (114 atoms): 477 to 920 s each on 16 vCPUs (Intel Xeon).", "melt and quench of the insulator on the channel with PET-MAD, 10 runs (277 atoms): 853 to 2,072 s each on 16 vCPUs (AMD EPYC, Intel Xeon).", "r²SCAN relaxation of the stack in the DFT code, 10 runs (373 atoms): 200 to 571 s each on 16 vCPUs (Intel Xeon)."]}